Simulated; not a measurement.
{"formula": "Rb4AuO4", "space_group": "I4/m", "property": "electric field gradients and quadrupole couplings", "method": {"name": "r²SCAN", "program": "dft", "known_error": "These runs use the DFT code's usual PAW data, as the ground state did."}, "notes": ["The gradients are for atoms at rest. Vzz is the tensor's principal value of largest size. A coupling is the size of eQVzz/h, for the isotope's tabulated quadrupole moment Q (Stone, IAEA, INDC(NDS)-0833, 2021).", "Spin–orbit coupling is left out, which can move the gradients at and beside Au. In our tests it moved some heavy elements' by next to nothing, and Bi's in Bi₂Se₃ by over half.", "The gradients are those of the magnetic state, whose order, uneven filling of the orbitals or slight distortion can give a site a gradient or an asymmetry that the structure's symmetry forbids. Where it makes a site's atoms differ, the largest is given. An NQR line leaves out the hyperfine field of that order, which would split it.", "The remaining notes are on the crystal's structure and ground state.", "The ground state's two gaps alone don't show whether spin–orbit coupling has inverted the bands.", "r²SCAN can choose the wrong magnetic order, or give one to a crystal that really has none."], "caution": "The crystal's structure or ground state is in some doubt; see the notes after the results.", "values": {"sites": {"Rb": {"Vzz_1e21_V_per_m2": 7.09, "asymmetry": 0.38, "isotope": "87Rb", "quadrupole_coupling_size_MHz": 22.9, "highest_NQR_line_MHz": 11.7}, "Au": {"Vzz_1e21_V_per_m2": 7.3, "asymmetry": 0.0, "Vzz_axis": "along c", "isotope": "197Au", "quadrupole_coupling_size_MHz": 96.5, "highest_NQR_line_MHz": 48.3}, "O": {"Vzz_1e21_V_per_m2": 12.6, "asymmetry": 0.33, "isotope": "17O", "quadrupole_coupling_size_MHz": 7.81, "highest_NQR_line_MHz": 2.3}}}, "structure": {"cell": {"a": 8.155, "c": 5.706}, "sites": [["Rb", "8h", 0.204, 0.4047, 0], ["Au", "2a", 0, 0, 0], ["O", "8h", 0.0741, 0.7681, 0]], "relaxed_in": "r²SCAN", "starting_structure": "a calculated one from the Alexandria database"}, "ground_state": {"method": "r²SCAN", "program": "dft", "energy_above_hull_meV_per_atom": 54, "magnetic_order": "ferromagnetic", "kind_of_order_is_decided_in_this_method": false}, "notes_on_the_results": {"notes": ["By Löwdin's projections in the DFT code, Au's d orbitals hold 8.87 electrons, and dxy + dx²−y² − (dxz + dyz)/2 − dz² is −0.79, with z along the axis of Vzz. These counts move charge from anions to cations, so they compare only between sites with like neighbours, and to about 0.03 electron. A positive imbalance makes Vzz more positive, but uneven p orbitals, which aren't counted, often outweigh it.", "The gradient at Au is less sure than the known error says. Those of linear gold(I) were 11 to 38% too small, and those of square-planar gold(III) up to 1.9 mm/s off, most of all where the measured one is near zero.", "The remaining notes are on the crystal's structure and ground state.", "The magnetic order is undecided, since the lowest states are too close to rank with confidence.", "The gap depends on the order: in r²SCAN and on the same k-points, another state, with opposed spins and no net moment, has a gap that is 0.11 eV wider.", "In r²SCAN, a gap as narrow as this crystal's is often half the real one, or less."]}, "run_times": {"this_property": ["r²SCAN single point with electric field gradients (9 atoms, 256 k-points, spin-polarised): 76 s on 4 vCPUs (Intel Xeon).", "r²SCAN single point (9 atoms, 256 k-points, spin-polarised): 47 s on 4 vCPUs (Intel Xeon).", "Together these used 8.2 vCPU-minutes."]}}